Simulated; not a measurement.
{"formula": "LiAcMgSe3", "space_group": "P2_1/m", "property": "orbital make-up of the electronic states", "method": {"name": "r²SCAN, with Löwdin's projections of the states", "program": "our DFT code", "known_error": "In our tests on 61 crystals, our DFT code and VASP agreed within 0.05 eV on a centre and 1 point on a share nine times in ten, but another choice of orbitals often changes a share by 10 to 60% of itself, and typically moves a centre by 0.1 eV, or by 0.3 for an early metal's d and 0.7 for a metal's p."}, "notes": ["Our DFT code projects the states on free atoms' orbitals, made orthogonal by Löwdin's method, and our own script averages over energy, so counts and shares are approximate.", "A shell's centre is the mean energy of the middle 80% of its filled states, over all its element's atoms, and its marks are the means around their 10% and 90% points. Its count includes its share of the bonds, so a formally empty shell has one too.", "Energies are from the valence-band top, and states are counted down to −12 eV, or −17 for Ac 6d and Se 4p. A shell may have gaps between its marks, so its centre is a mean and needn't be a level. Weight in a distant band can pull a mark far out, and the centre too.", "The shares of the highest filled and the lowest empty state are means over any states that are degenerate with them. Those within 0.3 eV can differ, since a flatter band nearby can outweigh that state.", "The rest of the states lies in shells that aren't named, such as most elements' outer s, or in no orbital, as between the atoms. Most metals' empty p shells aren't projected on, so their neighbours' counts and shares take in part of that weight.", "The d shell of Ac is wide enough to take in part of the neighbours' states, so its weight in the filled states can be too high.", "The f shell of Ac is empty in the free atom, so its count is mixed in from other states, and its weight in the filled states depends much on the projection.", "r²SCAN puts the empty f levels of Ac too low, so their share of the lowest empty states can be too high.", "These states are calculated without spin–orbit coupling, which would split Se 4p.", "The remaining notes are on the crystal's structure and ground state.", "The gap in r²SCAN is typically 20 to 30% too narrow, by our tests."], "structure": {"cell": {"a": 8.161, "b": 4.162, "c": 8.996, "beta": 105.68}, "sites": [["Li", "2e", 0.0984, 0.25, 0.0972], ["Mg", "2e", 0.6676, 0.25, 0.6515], ["Ac", "2e", 0.2043, 0.25, 0.7429], ["Se", "2e", 0.1014, 0.25, 0.3703], ["Se", "2e", 0.5546, 0.25, 0.3432], ["Se", "2e", 0.7715, 0.25, 0.9789]], "relaxed_in": "r²SCAN", "starting_structure": "a calculated one from the Alexandria database"}, "values": {"filled_shells": {"Ac 6d": {"electrons_per_atom": 1.8, "centre_eV": null, "lower_mark_eV": null, "upper_mark_eV": -1.0}, "Ac 5f": {"electrons_per_atom": 0.5, "centre_eV": -2.68, "lower_mark_eV": -11.2, "upper_mark_eV": -0.6}, "Se 4p": {"electrons_per_atom": 5.0, "centre_eV": -1.79, "lower_mark_eV": -3.4, "upper_mark_eV": -0.6}}, "shares_within_0.3_eV_of_the_valence_band_top_percent": {"Se 4p": 91, "Ac 6d": 3, "Ac 5f": 3, "the rest": 3}, "shares_within_0.3_eV_of_the_conduction_band_bottom_percent": {"Ac 6d": 74, "Se 4p": 10, "Ac 5f": 3, "the rest": 13}, "shares_of_the_highest_filled_state_percent": {"Se 4p": 92, "Ac 6d": 4, "Ac 5f": 1, "the rest": 3}, "shares_of_the_lowest_empty_state_percent": {"Ac 6d": 75, "Se 4p": 9, "Ac 5f": 2, "the rest": 14}}, "ground_state": {"method": "r²SCAN", "program": "our DFT code", "energy_above_hull_meV_per_atom": 47, "magnetic_order": "none"}, "notes_on_the_results": {"notes": ["Part of Ac 6d lies far down, among the s bands, which pull its lower mark down to −11.9 eV, and can pull its centre too, which comes out at −3.57 eV, so neither is given as a value."]}, "run_times": {"this_property": ["Our DFT code, r²SCAN single point with density of states (12 atoms, 72 k-points, 637-point k-mesh for the density of states): 75 s on 16 vCPUs (Intel Xeon)."]}}